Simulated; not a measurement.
{"formula": "Y2HfNi9", "space_group": "R-3m", "property": "Bader charges", "method": {"name": "r²SCAN, with Bader's analysis of the density", "program": "our DFT code", "known_error": "In our tests on over 100 crystals, our DFT code's and VASP's mean charges of an element differed by 0.01 e in the median, and by about 0.3 e at most, in perchlorates, where our DFT code's match a calculation with all the electrons."}, "notes": ["Sites are numbered by element in the order of the structure's list, and are given only where an element's atoms differ by 0.05 e or more.", "A Bader charge is not an oxidation state: in a salt it's usually smaller, and in an alloy it also counts how the atoms share the space.", "Our own script averages the atoms' charges, and gives any maximum of the density on a bond between two like atoms of a non-metal or metalloid to those atoms.", "Electrons between the atoms, as in an electride, count as an atom's unless the density has a maximum there.", "The values leave out spin–orbit coupling."], "caution": "The crystal's structure or ground state is in some doubt; see the notes after the results.", "structure": {"cell": {"a": 4.845, "c": 24.175}, "sites": [["Y", "6c", 0, 0, 0.137], ["Hf", "3a", 0, 0, 0], ["Ni", "3b", 0, 0, 0.5], ["Ni", "6c", 0, 0, 0.3335], ["Ni", "18h", 0.1662, 0.8338, 0.2534]], "relaxed_in": "r²SCAN", "starting_structure": "a calculated one from the Alexandria database"}, "values": {"mean_charges_e": {"Y": 1.51, "Hf": 1.67, "Ni": -0.52}, "charges_of_unlike_sites_e": {"Ni1": -0.72, "Ni2": -0.4, "Ni3": -0.53}, "mean_basin_volumes_Å3": {"Y": 14.0, "Hf": 14.5, "Ni": 13.5}}, "ground_state": {"method": "r²SCAN", "program": "our DFT code", "energy_above_hull_meV_per_atom": 74, "magnetic_order": "ferromagnetic", "kind_of_order_is_decided_in_this_method": false}, "notes_on_the_results": {"notes": ["The remaining notes are on the crystal's structure and ground state.", "The magnetic order is undecided, since the lowest states are too close to rank with confidence. DFT often gives a metal weak moments that the real one lacks, so this one's may not be real."]}, "run_times": {"this_property": ["Our DFT code, r²SCAN single point with Bader charges (12 atoms, 578 k-points, spin-polarised): 24 s on 16 vCPUs (AMD EPYC)."]}}